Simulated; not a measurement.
{"formula": "BaAgScS3", "space_group": "Pnma", "property": "point defect", "of": {"defect": "Zr on Sc's site"}, "method": {"name": "r²SCAN supercell at one k-point, searched from several starting structures in PBEsol, corrected for its size, and set against HSE06's band edges", "program": "VASP 6.6.1, with our DFT code for the band edges and the permittivity, and pydefect 0.10.1 for the correction"}, "notes": ["Charges from +1 to −1 were calculated, in a supercell of 72 atoms whose images lie 10.1 Å apart. There, at one mean-value k-point, away from Γ, VASP relaxed ten defect structures with PBEsol, and then, with r²SCAN, the best at each charge that the defect held. A relaxation stops, often at its first step in the second functional, once it is predicted to gain under 4 meV more in the first or 8 meV in the second, and that gain is counted. One that runs out of steps may have up to 50 meV left. The size correction (after Kumagai and Oba) uses a static permittivity of 13 to 20 by axis.", "The remaining notes are on the crystal's structure and ground state.", "r²SCAN puts Cu's and Ag's filled d levels too high, so such a compound's gap is typically 0.6 to 1.1 eV too narrow, and can close."], "caution": "Some of these results are doubtful; see the notes after them.", "structure": {"cell": {"a": 13.721, "b": 4.006, "c": 10.132}, "sites": [["Ag", "4c", 0.0047, 0.25, 0.0959], ["Ba", "4c", 0.2651, 0.25, 0.5464], ["Sc", "4c", 0.4837, 0.25, 0.838], ["S", "4c", 0.1073, 0.25, 0.8612], ["S", "4c", 0.136, 0.25, 0.2666], ["S", "4c", 0.4097, 0.25, 0.0684]], "relaxed_in": "r²SCAN", "starting_structure": "a calculated one from the Open Quantum Materials Database"}, "values": {"host_band_gap_eV": 1.88, "stable_charges": [1, 0], "further_charges_may_be_stable": true, "transition_levels": [{"charges": "+1/0", "above_valence_band_eV": 1.46, "below_conduction_band_eV": 0.42, "kind": "electron localised at the defect"}], "formation_energy_with_fermi_level_at_valence_band_top_eV": {"+1": -0.53, "0": 0.93, "-1": 3.32}, "formation_energy_with_fermi_level_in_mid_gap_eV": 0.41, "growth_for_these_energies": {"favours_the_defect": "most", "chemical_potentials_from_elements_at_0_K_eV": {"Zr": -4.88, "Sc": -5.01}, "in_equilibrium_with": ["the phases into which the crystal would decompose, in its place", "elemental Ag", "solid BaAg₂S₂ from our own calculations", "solid Ba₃Sc₂S₆ from our own calculations", "solid BaAgSc₃S₆ from the Materials Project", "solid BaZrS₃ from the Materials Project"]}, "unpaired_electrons": {"+1": 0, "0": 1}, "capture_of_a_carrier": {"charge_before": 0, "captures": "hole", "zero_phonon_line_eV": 1.46, "relaxation_energy_eV": 0.29, "mean_phonon_energy_meV": 31, "huang_rhys_factor": 9.4, "classical_barrier_to_nonradiative_capture_eV": 1.19, "emission_peak_if_radiative_eV": 1.17, "emission_width_at_300_K_eV": 0.3}}, "ground_state": {"method": "r²SCAN", "program": "our DFT code", "energy_above_hull_meV_per_atom": 22, "magnetic_order": "none"}, "notes_on_the_results": {"notes": ["Aligned by the mean electrostatic potential, HSE06's valence-band top lies 0.40 eV below r²SCAN's, and its conduction-band bottom 0.23 eV above r²SCAN's, whose gap is 1.26 eV with the supercell's settings. Unless it is said below, a deep level stays put while those edges move, so its depth changes by that edge's shift.", "At the level (+1/0) the electron is localised on a single Zr (one with 6 S neighbours). Its energy is taken from the orbital that it fills, in the distorted cell with that orbital empty, since r²SCAN would spread it out, and moves with the conduction-band bottom from r²SCAN to HSE06. It isn't known whether the defect can turn negative, since no starting structure put a second electron into the first one's distortion.", "At a charge of +1, it has 6 S at 2.56 to 2.64 Å, where Sc had 6 S at 2.55 to 2.69 Å. At a charge of 0 the defect has the localised electron. 51% of its orbital is on one Zr, with 21% in all on two Sc nearby. The Zr's 6 bonds to S, of 2.56 to 2.64 Å, lengthen by between 0.01 and 0.07 Å.", "These energies put the crystal 22 meV per atom above its competing phases of other formulas, which is within the functional's error, so it is taken as level with them, which narrows the chemical potentials' range or fixes them.", "At a charge of 0 the defect can capture a hole from the valence-band top, which frees 1.46 eV. The atoms then move, by 2.0 amu^½ Å in mass-weighted distance, and give 0.29 eV to phonons, so the emission peaks at 1.17 eV. Of that relaxation, 0.16 eV is the correction for the cell's size, mostly for the ions' polarisation beyond it. The motion and its forces are only those within the cell. By the forces that set off that motion, the phonons' mean energy is 31 meV, and so the Huang–Rhys factor is 9.4. That makes the band 0.22 eV wide at half its height in the cold, and 0.30 eV at 300 K. The two states' parabolas cross 1.2 eV up, which is the classical barrier to capture without light. Any error in HSE06's gap passes into these energies. Stiff modes rule the phonons' mean energy, so the Huang–Rhys factor is a lower bound. In our tests in GaN, this method's emission peaks were 0.15 to 0.9 eV too low.", "Where Zr has a partly filled d or f shell, its levels are less sure, since r²SCAN misplaces such a shell. At a charge of −1 the extra electrons spread widely from each of the search's usual starting structures that settled in PBEsol, whose conduction band lies too low. So four distorted starting structures were relaxed again at a k-point where that band lies 0.44 eV higher. None gave a settled structure with those electrons localised in the gap. A DX centre isn't ruled out.", "With the Fermi level less than 0.53 eV above the valence-band top its energy is below zero, so it would form until it had pushed the Fermi level back.", "At a charge of −1, where it isn't stable, the last carriers may be the band's own, which only so small a cell holds near the defect. Only the nearest neighbours are listed, so longer bonds may be left out."], "on_the_method": {"known_error": "Twenty donors' levels were 0.15 eV from measured ones on average, but the seven deeper than 0.1 eV were 0.4 off and the worst 1.4; formation energies were 0.5 eV off for Schottky and Frenkel pairs, nearly all in halides, and a like calculation of neutral oxygen vacancies was 0.8 eV off."}}, "run_times": {"this_property": ["Our DFT code, r²SCAN single point (24 atoms, 20 k-points): 15 s on 4 vCPUs (Intel Xeon).", "Our DFT code, HSE06 single point (24 atoms, 32 k-points): 2.3 min on 32 vCPUs (Intel Xeon).", "Our DFT code, r²SCAN single point with band energies (24 atoms, 63 k-points, bands at 4 k-points): 12 s on 16 vCPUs (Intel Xeon).", "Our DFT code, r²SCAN DFPT Γ-point phonons, permittivity and Born charges with their ground state (24 atoms, 48 k-points, further k-points of its own for the field's response): 4.8 min on 16 vCPUs (Intel Xeon).", "pydefect, finite-size charge corrections, 16 runs: 1 to 3 s each on 4 vCPUs (AMD EPYC), summing to 32 s.", "Its runs, timed or not, include those on the perfect crystal, and any on an element, but not those behind its hull of competing phases."]}}